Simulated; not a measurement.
{"formula": "TiPdPt4", "space_group": "Cmmm", "property": "optical response and colour of a metal", "method": {"name": "r²SCAN", "program": "dft", "known_error": "In our tests on 21 metals, its reflectance near 633 nm missed the measured one by 4 percentage points in the median, but by 19 to 28 in copper, TiN and AuAl₂, and in an earlier test by 38 in VN."}, "notes": ["The spectrum is that of independent particles, without local fields or spin–orbit coupling. The free electrons' damping isn't calculated, but taken as 0.1 eV. The transitions between bands are smeared by 0.1 eV, and their lifetimes, which would smooth peaks and dips, are left out.", "A reflectance is a flat surface's at normal incidence, and the colour is that of its mirror reflection in daylight. They and ε are means over polarisations. The film is free-standing and has that mean ε, and the sunlight is AM1.5G. The sphere is far smaller than the wavelength, and a value for a range is a mean over photon energy.", "The lowest plasmon is taken as the first energy at which ε₁ rises through zero with an ε₂ under 2, or under 5 if that zero is sharp."], "structure": {"cell": {"a": 3.875, "b": 11.804, "c": 3.953}, "sites": [["Ti", "2a", 0, 0, 0], ["Pd", "2c", 0.5, 0, 0.5], ["Pt", "4i", 0, 0.3415, 0], ["Pt", "4j", 0, 0.1645, 0.5]], "relaxed_in": "r²SCAN", "starting_structure": "a calculated one from the Alexandria database"}, "values": {"unscreened_plasma_energy_of_free_electrons_eV": 4.74, "least_unscreened_plasma_energy_over_polarisations_eV": 3.61, "polarisation_of_plasmon_and_onset": "along a", "lowest_plasmon_eV": null, "interband_onset_eV": null, "reflectance_percent": {"450 nm": 64, "550 nm": 68, "633 nm": 65, "650 nm": 64}, "permittivity_at_633_nm": {"ε1": 0.91, "ε2": 42}, "interband_ε2": {"0.5 eV": 103, "0.75 eV": 54, "1 eV": 35, "1.25 eV": 37, "1.5 eV": 38, "2 eV": 42, "3 eV": 21, "5 eV": 5.7}, "colour_CIELAB": {"L*": 86, "a*": -2, "b*": 2, "C*": 3}, "sunlight_absorbed_by_an_opaque_piece_percent": 34, "daylight_through_a_10_nm_film_percent": 10, "width_of_hyperbolic_range_eV": 0.0, "absorption_of_a_small_sphere_in_water_um2_per_um3": {"400 to 700 nm": 8.9, "700 to 1350 nm": 3.5}, "mean_interband_ε2_from_800_to_2500_nm": 47}, "ground_state": {"method": "r²SCAN", "program": "dft", "energy_above_hull_meV_per_atom": 26, "magnetic_order": "none"}, "notes_on_the_results": {"notes": ["The free electrons' plasma energy is 4.74 eV (5.3 along a, 3.6 along b and 5.1 along c). The plasmon is given for light polarised along a, where the crystal conducts best. That polarisation's ε₁ first rises through zero at 1.05 eV, but with an ε₂ of 36 that is too damped to count as a plasmon. That polarisation has no plasmon up to 24 eV.", "For light polarised along a, the ε₂ of the transitions between bands is already over 1 at 0.3 eV, the lowest energy that is looked at, so no onset is given.", "At 633 nm, by axis, ε is −4.0 + 43i along a, 9.4 + 49i along b and −2.7 + 35i along c. Depending on the polarisation, it reflects 67% along a, 65% along b and 63% along c, a contrast of 3 points by the unrounded values.", "The absorption of a small sphere of it in water has no strong, clear peak between 0.5 and 5 eV, but rises to 92 μm² per μm³ by 5 eV. The sphere's plasmon needs ε₁ near −3.5 and a small ε₂.", "From 0.98 eV to 2.08 eV, ε₁ is negative for one polarisation and positive for another. But to count as hyperbolic it has to be larger in size than ε₂ in both, and no such range is 0.05 eV wide. Within that stretch it comes nearest at 1.16 eV, where ε is 3.7 + 40i along a, 12 + 37i along b and −12 + 37i along c."]}, "run_times": {"this_property": ["r²SCAN single point with independent-particle optics (6 atoms, 648 k-points, 324-point k-mesh for the optics, 112 bands, k·p interpolation between the k-points): 85 s on 4 vCPUs (AMD EPYC)."]}}